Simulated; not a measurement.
{"formula": "La2NbPt3Ge4", "space_group": "P-4m2", "property": "electric field gradients and quadrupole couplings", "method": {"name": "r²SCAN", "program": "dft", "known_error": "These runs use the DFT code's usual PAW data, as the ground state did."}, "notes": ["The gradients are for atoms at rest. Vzz is the tensor's principal value of largest size. A coupling is the size of eQVzz/h, for the isotope's tabulated quadrupole moment Q (Stone, IAEA, INDC(NDS)-0833, 2021). A site's number counts its element's sites in the structure's order.", "Spin–orbit coupling is left out, which can move the gradients at and beside Pt. In our tests it moved some heavy elements' by next to nothing, and Bi's in Bi₂Se₃ by over half.", "The gradients are those of the magnetic state, whose order, uneven filling of the orbitals or slight distortion can give a site a gradient or an asymmetry that the structure's symmetry forbids. Where it makes a site's atoms differ, the largest is given. An NQR line leaves out the hyperfine field of that order, which would split it."], "caution": "Some of these results are doubtful; see the notes after them.", "values": {"sites": {"La": {"Vzz_1e21_V_per_m2": 2.85, "asymmetry": 0.75, "isotope": "139La", "quadrupole_coupling_size_MHz": 14.2, "highest_NQR_line_MHz": 2.86}, "Nb": {"Vzz_1e21_V_per_m2": 0.52, "asymmetry": 0.0, "isotope": "93Nb", "quadrupole_coupling_size_MHz": 3.99, "highest_NQR_line_MHz": 0.665}, "Pt1": {"Vzz_1e21_V_per_m2": 15.4, "asymmetry": 0.0, "Vzz_axis": "along c"}, "Pt2": {"Vzz_1e21_V_per_m2": 4.43, "asymmetry": 0.09, "Vzz_axis": "at right angles to c"}, "Ge1": {"Vzz_1e21_V_per_m2": -8.21, "asymmetry": 0.0, "isotope": "73Ge", "quadrupole_coupling_size_MHz": 38.9, "highest_NQR_line_MHz": 6.49}, "Ge2": {"Vzz_1e21_V_per_m2": -7.43, "asymmetry": 0.0, "isotope": "73Ge", "quadrupole_coupling_size_MHz": 35.2, "highest_NQR_line_MHz": 5.87}, "Ge3": {"Vzz_1e21_V_per_m2": -8.71, "asymmetry": 0.76, "isotope": "73Ge", "quadrupole_coupling_size_MHz": 41.3, "highest_NQR_line_MHz": 6.55}}}, "structure": {"cell": {"a": 4.332, "c": 10.596}, "sites": [["La", "2g", 0, 0.5, 0.2637], ["Nb", "1a", 0, 0, 0], ["Pt", "1b", 0.5, 0.5, 0], ["Pt", "2g", 0, 0.5, 0.6201], ["Ge", "1c", 0.5, 0.5, 0.5], ["Ge", "1d", 0, 0, 0.5], ["Ge", "2g", 0, 0.5, 0.8601]], "relaxed_in": "r²SCAN", "starting_structure": "a calculated one from the Alexandria database"}, "ground_state": {"method": "r²SCAN", "program": "dft", "energy_above_hull_meV_per_atom": 49, "magnetic_order": "antiferromagnetic", "kind_of_order_is_decided_in_this_method": false}, "notes_on_the_results": {"notes": ["At Pt2, a coarser mesh of k-points changes the gradient by 5%.", "By Löwdin's projections in the DFT code, Pt1's d orbitals hold 8.95 electrons, and dxy + dx²−y² − (dxz + dyz)/2 − dz² is −0.07, with z along the axis of Vzz; Pt2's d orbitals hold 8.93 electrons, and dxy + dx²−y² − (dxz + dyz)/2 − dz² is +0.04, with z along the axis of Vzz. These counts move charge from anions to cations, so they compare only between sites with like neighbours, and to about 0.03 electron. A positive imbalance makes Vzz more positive, but uneven p orbitals, which aren't counted, often outweigh it.", "The gradient at Pt1 and Pt2 is what is left of large parts that cancel.", "At La, Nb, Ge1, Ge2 and Ge3, a coarser mesh of k-points may change the gradient by up to a quarter, or by 0.04 × 10²¹ V/m² where it is small.", "We haven't compared a gradient at Pt1 and Pt2 with measurement, so the known error doesn't cover it.", "The remaining notes are on the crystal's structure and ground state.", "The magnetic order is undecided, since the lowest states are too close to rank with confidence. Only some starts reach its moments, and DFT often gives such a metal moments that the real one lacks, so this one's may not be real."]}, "run_times": {"this_property": ["r²SCAN single point with electric field gradients (20 atoms, 484 k-points, spin-polarised): 2.0 min on 16 vCPUs (Intel Xeon).", "r²SCAN single point with electric field gradients on a coarser k-mesh as a check (20 atoms, 256 k-points, spin-polarised): 9.1 min on 4 vCPUs (Intel Xeon).", "r²SCAN single point (20 atoms, 256 k-points, spin-polarised): 80 s on 16 vCPUs (AMD EPYC).", "Together these used 90 vCPU-minutes."]}}